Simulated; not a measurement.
{"film": "amorphous In–Ga oxide (In:Ga = 1:2)", "defect": "one added H", "method": "Plane-wave PAW DFT in VASP 6.6.1, with the potentials In_d, Ga_d_GW, Zn, O and H, at 450 eV, in a periodic amorphous cell of about 72 metal atoms, made self-consistent at the one k-point (¼, ¼, ¼). Each run begins with a rough one in PBEsol, which in a charged cell gives a BRMIX warning, as it starts from neutral atoms. Every run is a single point at a structure that r²SCAN relaxed in our DFT code, in a cell that a learned potential had quenched. A defect's structure is a minimum from a search about one site. It needn't be the lowest there, nor its charge the stable one. The cell has one defect for about 100 O, and a uniform background cancels any charge. Its O are matched to the perfect film's by the least movement, which also names any vacant site, and a distance from the defect is from the nearest of that site and its H. r²SCAN and LAK are meta-GGAs, and HSE06 is a screened hybrid. A shift is a core electron's binding energy, as XPS sees it, less its element's mean in the perfect cell. An initial-state shift has no hole, and is that of the depth of r²SCAN's 1s level, for the metals too. A shift with the hole comes from the cost in total energy of taking an electron from one atom's O 1s, In 3d, Ga 2p or Zn 2p shell and out of the cell, while the valence electrons relax, without spin, and the atoms and the other core electrons are held. That cost less the 1s level's depth is set against its mean over eight O, or two atoms of that metal, drawn at random from the perfect cell, and the difference is added to the initial-state shift. A defect's cell is aligned with the perfect one on the levels of the half of the atoms that lie furthest from the defect. The atoms described are any hydroxyl's O, the nearest metal to any H on metal and, where electrons are trapped, the nearby metal or pair of metals whose spheres gain most s electrons in r²SCAN. Beside an H, those must also match the metals that hold the electrons in our DFT code. If that leaves no O or no metal, the most changed one is added, which is that within 4 Å whose 1s level the defect moves most, up or down. In, Ga and Zn count as bonded to O within 2.65, 2.35 and 2.5 Å, and to H within 2.45, 2.2 and 2.25, and H to O within 1.3.", "film's_making": "The film is modelled by 8 cubic, periodic and stoichiometric cells of 180 atoms, with no surface and no hydrogen of their own. A learned potential cooled each from a melt, at 10 K/ps from 1,900 to 700 K, at no pressure. r²SCAN relaxed the cells to zero pressure, though a cube keeps a shear stress of about 1 GPa, and aged them: it put a vacancy (neutral, and +2) or a proton at each O, or a hydride beside each metal atom, relaxed, undid that and relaxed again, and kept any form that was over 0.04 eV lower with no O–O or metal–metal bond. A wider search can still find lower ones. A sputtered or ALD film isn't made so, and its structure may differ.", "known_errors": "An initial-state shift can have the wrong sign beside a defect: in our first 450 or so defects, r²SCAN's hole added 0.4 to 1.0 eV at a hydroxyl, and took 0.3 to 1.0 eV from a metal with trapped electrons, 0.2 ± 0.1 from a hydride's metal and 0.1 ± 0.2 from an O beside a vacancy. Beside a charged defect that was alone, with no free carriers, the shifts would be roughly 0.2 eV higher for each positive charge and lower for each negative one, which can be 100% of them, and that isn't added. The few drawn atoms leave the zero of the shifts with a hole unsure by about 0.04 eV, or 8% of a shift of 0.5 eV. In five defects' cells, a cutoff of 600 eV or four k-points moved r²SCAN's shifts by at most 0.01 eV, or 2% of their mean size. Between gases, such shifts were within about 5% of those of PySCF with all electrons, though each metal had only two or three gases. No larger cell was tried, and no second code has repeated a film.", "lab_check": "Against hydroxyls' measured O 1s shifts in eight crystalline hydroxides and oxyhydroxides, r²SCAN's were 14% (0.16 eV) off on average, mostly too small, which passes our bar of 25%. LAK's and HSE06's were 12% off. In amorphous InGaZnO₄, ZnGa₂O₄ and ZnAl₂O₄, seven separations of O 1s from a metal's line, less the same in that metal's own oxide, were 92% (0.23 eV) off in r²SCAN, which misses that bar, though the sources themselves scatter by 0.1 to 0.3 eV. The shifts of metal–metal bonds in GaSe and InSe had the right sign and were 33% too small, but are too few for a test. No shift at a vacancy or a hydride was checked.", "series": "XPS shifts: added H atoms in amorphous In–Ga oxide (In:Ga = 1:2)", "cell": {"name": "cell 4, site 116", "atoms_with_no_defect": "In24 Ga48 O108", "side_Å": 13.1, "film's_density_g/cm³": 5.82}, "charge": "−1", "hydrogen_is": "a hydroxyl", "atoms_within_4_Å_of_the_defect_or_described_below,_by_their_numbers_in_this_cell,_xyz_in_Å": "H 180: 0.00 0.00 0.00; O 95: 0.15 -0.69 -0.70; O 137: -0.72 1.26 0.97; Ga 31: 0.81 0.56 -2.09; Ga 60: 1.51 -1.93 0.00; O 122: 1.96 1.30 -0.76; Ga 24: -1.92 -0.01 1.59; Ga 69: -1.39 2.16 -0.64; O 116: -2.37 0.70 -1.09; O 128: -0.01 2.24 -1.91; In 18: -1.88 -1.80 -1.40; O 79: -2.52 -1.48 0.54; O 151: 2.47 -1.28 1.40; O 113: -1.10 -1.34 2.66; O 165: 0.60 -3.17 0.95; In 20: 0.34 2.63 2.24; O 171: -0.64 0.26 -3.54; O 112: 2.33 -2.44 -1.49; O 121: -0.44 -2.49 -2.76; Ga 65: 1.60 3.21 -1.25; In 9: -1.41 -3.29 1.55; O 133: 2.08 0.21 -3.38; O 178: 1.00 3.81 0.61; In 19: 1.43 -2.38 2.99; In 6: 0.88 -2.20 5.71", "about_this_form": ["A wider search in r²SCAN has since found a lower form at this site and charge.", "Its H is bonded as at charge +1, and metals nearby trap the two further electrons. Except in Ga-rich films with no In, such forms nearly always lie over their site's form at +1 in HSE06, even with the Fermi level at the conduction edge.", "The film doesn't go back once this defect is undone, so its changes include a lasting rearrangement."], "atoms": [{"line": "O 1s of atom 95", "is": "a hydroxyl's O", "neighbours_(and_how_many_O_each_metal_has)": "Ga at 1.97 Å (4 O), Ga at 1.98 Å (5 O), In at 2.42 Å (6 O); H at 0.998 Å", "from_the_defect_Å": 1.0, "in_the_perfect_film": "Ga at 1.91 Å (5 O), Ga at 1.95 Å (4 O), In at 2.29 Å (5 O), In at 2.48 Å (6 O)", "moved_from_there_Å": 0.31, "initial-state_shift_in_r²SCAN_eV": 1.63, "of_which_the_change_from_the_perfect_film_eV": 1.08, "shift_with_the_hole_eV": {"r²SCAN": 2.13, "LAK": 2.26, "HSE06": 2.16}}, {"line": "In 3d of atom 19", "is": "a metal with a share of the trapped electrons", "neighbours": "O at 2.18, 2.20, 2.35 and 2.49 Å; nearest metal In at 2.78 Å", "from_the_defect_Å": 4.08, "in_the_perfect_film": "O at 2.08, 2.10, 2.12, 2.28, 2.28 and 2.48 Å; nearest metal Ga at 2.87 Å", "moved_from_there_Å": 2.98, "s_electrons_gained_in_r²SCAN": 0.16, "initial-state_shift_in_r²SCAN_eV": 0.1, "of_which_the_change_from_the_perfect_film_eV": 0.04, "shift_with_the_hole_eV": {"r²SCAN": -0.52, "LAK": -0.5, "HSE06": -0.59}}, {"line": "In 3d of atom 6", "is": "a metal with a share of the trapped electrons", "neighbours": "O at 2.12, 2.14, 2.20 and 2.27 Å; nearest metal In at 2.78 Å", "from_the_defect_Å": 6.19, "in_the_perfect_film": "O at 2.05, 2.11, 2.15, 2.20 and 2.22 Å; nearest metal Ga at 3.04 Å", "moved_from_there_Å": 0.44, "s_electrons_gained_in_r²SCAN": 0.14, "initial-state_shift_in_r²SCAN_eV": -0.01, "of_which_the_change_from_the_perfect_film_eV": -0.23, "shift_with_the_hole_eV": {"r²SCAN": -0.57, "LAK": -0.6, "HSE06": -0.62}}], "other_atoms_within_4_Å": {"columns": "the atom (and its neighbours), its distance from the defect in Å, its initial-state shift in r²SCAN, and the change in that from the perfect film, in eV", "rows": ["O 137 (InGa2, was In2Ga2) 1.75 0.65 0.55", "Ga 31 (5 O) 2.31 0.19 -0.03", "Ga 60 (4 O) 2.45 -0.20 0.22", "O 122 (InGa2, was In2Ga2) 2.47 -0.80 -0.55", "Ga 24 (4 O, was 5 O) 2.49 0.19 0.24", "Ga 69 (4 O) 2.65 -0.01 0.10", "O 116 (In2Ga, was InGa2) 2.71 -0.38 -0.43", "O 128 (Ga3) 2.95 -0.17 -0.24", "In 18 (6 O, was 5 O) 2.96 0.69 0.15", "O 79 (In3Ga) 2.97 0.23 0.20", "O 151 (In2Ga) 3.12 -0.18 -0.12", "O 113 (In2Ga, was In3Ga) 3.18 0.03 0.03", "O 165 (In2Ga) 3.37 -0.30 -0.06", "In 20 (5 O, was 6 O) 3.47 -0.01 0.14", "O 171 (Ga3) 3.61 0.46 -0.09", "O 112 (In2Ga) 3.69 -0.23 0.23", "O 121 (In2Ga) 3.74 -0.02 -0.05", "Ga 65 (6 O) 3.80 -0.46 -0.19", "In 9 (6 O) 3.89 -0.02 -0.02", "O 133 (Ga3) 3.97 0.13 -0.12", "O 178 (In2Ga2) 3.99 -0.29 0.12"]}, "initial-state_shifts_in_r²SCAN_of_the_cell's_107_O_other_than_a_hydroxyl's": {"mean_change_from_the_perfect_film_of_the_13_within_4_Å_eV": -0.04, "greatest_eV": {"here": 0.88, "at_the_same_sites_in_the_perfect_film": 0.87}, "number_over_+0.8_eV": {"here": 4, "at_the_same_sites_in_the_perfect_film": 2}}, "rough_addition_to_the_shifts_beside_the_defect_if_it_were_alone,_with_no_background_or_free_carriers,_as_a_point_charge_in_the_film's_calculated_static_permittivity_eV": -0.21, "mean_seconds_for_one_hole_on_16_vCPUs,_with_the_last_two_starting_from_r²SCAN's_orbitals": {"the start in PBEsol": 228, "r²SCAN": 412, "LAK": 528, "HSE06": 2416}, "run_times": ["r²SCAN ground state, with core levels and field gradients, in VASP, 2 runs (180 to 181 atoms): 738 to 980 s each on 16 vCPUs (AMD EPYC).", "single points with a core hole in r²SCAN, then LAK, then HSE06, in VASP, 3 runs (181 atoms): 2,894 to 4,157 s each on 16 vCPUs (AMD EPYC, Intel Xeon).", "LAK ground state, with core levels and field gradients, in VASP (181 atoms): 784 s on 16 vCPUs (Intel Xeon).", "HSE06 ground state, with core levels and field gradients, in VASP (181 atoms): 3,857 s on 16 vCPUs (AMD EPYC)."]}